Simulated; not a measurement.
{"formula": "Ca2HfNbAs4", "space_group": "P2/m", "property": "relaxed structure and formation energy", "method": {"name": "r²SCAN", "program": "dft", "known_error": "On compounds other than oxides and halides in our tests, it missed measured formation enthalpies by 0.06 eV per atom and volumes by 1.6% on average. Its competing phases and elements may have used any of our builds. Put on one zero, their energies agreed within 0.13 meV per atom in nine of ten, but about one magnetic run in fifty ended in another state."}, "notes": ["A learned potential took the relaxation's first steps, and DFT finished it. No distortion of lower symmetry was looked for, except any that an order of spins or orbitals brings, so the crystal may be unstable against one.", "The values with spin–orbit coupling rest on a further run, with no atom moved. All the others leave it out.", "The hull is built from a list of measured and predicted phases of these elements, in the same method. Most of those were relaxed by a learned potential and then loosely by DFT, which in a few left the potential's cell as it was.", "In our tests the cohesive energies of 22 transition metals missed by 0.4 eV per atom on average, and a compound carries its elements' errors in proportion.", "The states at the Fermi level are averaged over about 0.1 eV.", "A label such as Ca1 counts that element's sites, in the structure's order.", "Through its 6 As, Ca1 shares edges with 6 Ca, 4 Hf and 2 Nb, and corners with 6 Nb. Through its 6 As, Ca2 shares edges with 6 Ca, 2 Hf and 4 Nb, and corners with 6 Hf. Through its 6 As, Hf shares edges with 6 Ca, 2 Hf and 4 Nb, and corners with 6 Ca. Through its 6 As, Nb shares edges with 6 Ca, 4 Hf and 2 Nb, and corners with 6 Ca.", "Our list of phases has no other structure of this formula, so none was compared."], "structure": {"cell": {"a": 6.703, "b": 3.857, "c": 7.147, "beta": 108.06}, "sites": [["Ca", "1a", 0, 0, 0], ["Ca", "1e", 0.5, 0.5, 0], ["Hf", "1f", 0, 0.5, 0.5], ["Nb", "1g", 0.5, 0, 0.5], ["As", "2m", 0.2451, 0, 0.7236], ["As", "2n", 0.2632, 0.5, 0.2782]], "relaxed_in": "r²SCAN", "before_relaxation": {"source": "a calculated one from the Alexandria database", "space_group": "P2/m", "cell": {"a": 6.707, "b": 3.858, "c": 7.211, "beta": 107.91}, "sites": [["Ca", "1a", 0, 0, 0], ["Ca", "1e", 0.5, 0.5, 0], ["Hf", "1f", 0, 0.5, 0.5], ["Nb", "1g", 0.5, 0, 0.5], ["As", "2m", 0.2449, 0, 0.7242], ["As", "2n", 0.2631, 0.5, 0.2775]]}}, "values": {"formation_energy_eV_per_atom": -1.142, "energy_above_hull_meV_per_atom": 57, "cohesive_energy_eV_per_atom": 4.7, "band_gap_eV": 0.0, "states_at_fermi_level_per_eV_per_atom": 0.38, "unenhanced_sommerfeld_coefficient_mJ_per_K2_per_mol_of_atoms": 0.89, "density_g_per_cm3": 6.16, "volume_Å3_per_atom": 21.96, "magnetic_order": "none", "formation_energy_with_spin_orbit_eV_per_atom": -1.142, "band_gap_with_spin_orbit_eV": 0.0, "states_at_fermi_level_with_spin_orbit_per_eV_per_atom": 0.38, "dimensions_of_bonding": 3, "is_polar": false, "nearest_neighbours_Å": {"Nb–As": 2.68, "Hf–As": 2.71, "Ca–As": 2.9}, "neighbours": {"Ca1": "6 As (4 at 2.93 and 2 at 2.94 Å) [CaAs₆ octahedron, angles 82 to 98°]", "Ca2": "6 As (2 at 2.90 and 4 at 2.91 Å) [CaAs₆ octahedron, angles 82 to 98°]", "Hf": "6 As at 2.71 Å [HfAs₆ octahedron]", "Nb": "6 As at 2.68 Å [NbAs₆ octahedron]", "As1": "1 Nb at 2.68 Å, 2 Hf at 2.71 Å and 3 Ca (2 at 2.91 and 1 at 2.94 Å)", "As2": "2 Nb at 2.68 Å, 1 Hf at 2.71 Å and 3 Ca (1 at 2.90 and 2 at 2.93 Å)"}, "shortest_distances_of_other_pairs_Å": {"Ca–Ca": 3.86, "Hf–Hf": 3.86, "Nb–Nb": 3.86, "Hf–Nb": 3.87}, "lowest_mixture_of_other_formulas": [{"formula": "CaHfAs2", "space_group": "R-3m", "share_of_atoms": 0.5, "formation_energy_eV_per_atom": -1.358, "structure_is_from": "Alexandria"}, {"formula": "CaAs", "space_group": "P-62m", "share_of_atoms": 0.25, "formation_energy_eV_per_atom": -1.288, "structure_is_from": "the Materials Project"}, {"formula": "NbAs", "space_group": "I4_1md", "share_of_atoms": 0.25, "formation_energy_eV_per_atom": -0.792, "structure_is_from": "the Materials Project"}], "energy_above_that_mixture_meV_per_atom": 57}, "notes_on_the_results": {"notes": ["The formation energy is relative to fcc Ca, hcp Hf, bcc Nb and black As (not its usual form).", "No lower state came from starting with parallel or opposed spins."]}, "run_times": {"relaxation_and_ground_state": ["The learned potential PET-MAD, first guess at the structure, which DFT may not use (8 atoms): 10 s on 4 vCPUs (AMD EPYC).", "r²SCAN single point, 7 runs (8 atoms): from 15 s (200 k-points, light settings) to 38 s (200 k-points, spin-polarised, light settings) on 4 vCPUs, summing to 2.5 min.", "r²SCAN single point, 5 runs: from 10 s (8 atoms, 490 k-points) to 21 s (16 atoms, 100 k-points, spin-polarised, light settings) on 16 vCPUs (AMD EPYC), summing to 80 s.", "r²SCAN relaxation (8 atoms, 240 k-points, 4 steps): 12 s on 16 vCPUs (AMD EPYC).", "r²SCAN single point with band energies (8 atoms, 250 k-points, bands at 358 k-points): 14 s on 16 vCPUs (AMD EPYC).", "r²SCAN single point with density of states (8 atoms, 120 k-points, 960-point k-mesh for the density of states): 10 s on 16 vCPUs (AMD EPYC).", "r²SCAN+SOC single point with density of states (8 atoms, 120 k-points, 960-point k-mesh for the density of states): 44 s on 16 vCPUs (AMD EPYC).", "Together these used 53 vCPU-minutes."]}}